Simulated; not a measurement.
{"formula": "Y3MgAg4", "space_group": "P4/mmm", "property": "orbital make-up of the electronic states", "method": {"name": "r²SCAN, with Löwdin's projections of the states", "program": "our DFT code", "known_error": "In our tests on 61 crystals, our DFT code and VASP agreed within 0.05 eV on a centre and 1 point on a share nine times in ten, but another choice of orbitals often changes a share by 10 to 60% of itself, and typically moves a centre by 0.1 eV, or by 0.3 for an early metal's d and 0.7 for a metal's p."}, "notes": ["Our DFT code projects the states on free atoms' orbitals, made orthogonal by Löwdin's method, and our own script averages over energy, so counts and shares are approximate.", "A shell's centre is the mean energy of the middle 80% of its filled states, over all its element's atoms, and its marks are the means around their 10% and 90% points. Its count includes its share of the bonds, so a formally empty shell has one too.", "Energies are from the Fermi level, and states are counted down to −12 eV, or −17 for Y 4d. A shell may have gaps between its marks, so its centre is a mean and needn't be a level. Weight in a distant band can pull a mark far out, and the centre too.", "Densities of states are of both spins, and are converged to about 5%, except beside narrow peaks and in dips. Those at the Fermi level are averaged over about 0.1 eV, so beside a steep edge they take in its tail.", "The rest of the states lies in shells that aren't named, such as most elements' outer s, or in no orbital, as between the atoms. Most metals' empty p shells aren't projected on, so their neighbours' counts and shares take in part of that weight.", "The d shell of Y is wide enough to take in part of the neighbours' states, so its weight in the filled states and at the Fermi level can be too high."], "values": {"filled_shells": {"Y 4d": {"electrons_per_atom": 2.3, "centre_eV": -1.92, "lower_mark_eV": -5.4, "upper_mark_eV": -0.2}, "Ag 4d": {"electrons_per_atom": 9.8, "centre_eV": -5.21, "lower_mark_eV": -5.6, "upper_mark_eV": -4.7}}, "states_at_the_fermi_level_per_eV_per_atom": 0.67, "mean_states_per_eV_per_atom_in_ranges_from_the_fermi_level": {"−1.5 to 0 eV": 0.5, "−0.3 to 0 eV": 0.66, "0 to 0.3 eV": 0.69, "0 to 1.5 eV": 0.67}, "shares_at_the_fermi_level_percent": {"Y 4d": 61, "Ag 4d": 4, "the rest": 35}, "states_at_the_fermi_level_per_eV_per_atom_of_its_element": {"Y 4d": 1.08, "Ag 4d": 0.059}}, "structure": {"cell": {"a": 5.015, "c": 7.177}, "sites": [["Y", "1a", 0, 0, 0], ["Y", "1b", 0, 0, 0.5], ["Y", "1c", 0.5, 0.5, 0], ["Mg", "1d", 0.5, 0.5, 0.5], ["Ag", "4i", 0, 0.5, 0.2581]], "relaxed_in": "r²SCAN", "starting_structure": "a calculated one from the Alexandria database"}, "ground_state": {"method": "r²SCAN", "program": "our DFT code", "energy_above_hull_meV_per_atom": 34, "magnetic_order": "none"}, "notes_on_the_results": {"notes": ["Within 1.5 eV of the Fermi level the density of states, per eV and atom and averaged over about 0.1 eV, is highest (0.86) at +0.90 eV. It stays above half of that from −1.08 to +1.28 eV. Within 1.5 eV of the Fermi level it is lowest (0.27) at the lower end of that range."]}, "run_times": {"this_property": ["Our DFT code, r²SCAN single point with density of states (8 atoms, 245 k-points, 1,521-point k-mesh for the density of states): 33 s on 4 vCPUs (AMD EPYC)."]}}